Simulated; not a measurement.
{"formula": "CsTl2FeF6", "space_group": "P2_1/c", "property": "Bader charges", "method": {"name": "r²SCAN+U (U = 2.5 eV on Fe), with Bader's analysis of the density", "program": "our DFT code", "known_error": "In our tests on over 100 crystals, our DFT code's and VASP's mean charges of an element differed by 0.01 e in the median, and by about 0.3 e at most, in perchlorates, where our DFT code's match a calculation with all the electrons."}, "notes": ["A Bader charge is not an oxidation state: in a salt it's usually smaller, and in an alloy it also counts how the atoms share the space.", "Our own script averages the atoms' charges, and gives any maximum of the density on a bond between two like atoms of a non-metal or metalloid to those atoms.", "The values leave out spin–orbit coupling.", "The remaining notes are on the crystal's structure and ground state.", "In our tests on five chlorides and bromides, the gap in r²SCAN with a U was up to 1.5 eV too narrow. We have tested no fluoride, whose gap may be several eV too narrow.", "r²SCAN+U can choose the wrong magnetic order, or give one to a crystal that really has none."], "caution": "The crystal's structure or ground state is in some doubt; see the notes after the results.", "structure": {"cell": {"a": 5.995, "b": 7.135, "c": 11.059, "beta": 123.4}, "sites": [["Cs", "2a", 0, 0, 0], ["Tl", "4e", 0.2196, 0.0307, 0.7296], ["Fe", "2d", 0.5, 0, 0.5], ["F", "4e", 0.213, 0.1351, 0.4981], ["F", "4e", 0.2521, 0.7085, 0.9077], ["F", "4e", 0.3835, 0.1002, 0.3101]], "relaxed_in": "r²SCAN+U (U = 2.5 eV on Fe)", "starting_structure": "a calculated one from the Alexandria database"}, "values": {"mean_charges_e": {"Cs": 0.91, "Tl": 0.87, "Fe": 2.13, "F": -0.8}, "mean_basin_volumes_Å3": {"Cs": 35.0, "Tl": 30.6, "Fe": 7.3, "F": 15.7}}, "ground_state": {"method": "r²SCAN+U", "program": "our DFT code", "energy_above_hull_meV_per_atom": 24, "magnetic_order": "antiferromagnetic", "kind_of_order_is_decided_in_this_method": false}, "notes_on_the_results": {"notes": ["The remaining notes are on the crystal's structure and ground state.", "The magnetic order is undecided, since the lowest states are too close to rank with confidence."]}, "run_times": {"this_property": ["Our DFT code, r²SCAN+U single point with Bader charges (20 atoms, 96 k-points, spin-polarised): 76 s on 16 vCPUs (Intel Xeon)."]}}